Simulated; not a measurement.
{"defect": "a vacancy of S", "passivant": "2 F", "place": "1.5 Å into the monolayer MoS₂ from interface 1, monolayer MoS₂ under amorphous Al₂O₃", "stack": "amorphous Al₂O₃ on monolayer MoS₂", "series": ["the passivants of one S vacancy (at S24, a vacancy of S) in a stack of amorphous Al₂O₃ on monolayer MoS₂, by the passivant"], "model": "The clean cell has 210 atoms and is 12.7 × 11.0 Å in the plane. It repeats 6 Å of monolayer MoS₂ and 13 Å of amorphous Al₂O₃, with no vacuum. The periodic stack alternates unstrained monolayer MoS₂ with amorphous Al₂O₃, whose outermost O atoms are 11 Å apart, across van der Waals gaps. The oxide's faces have 2.9 hydroxyl groups per nm². The oxide was melted and quenched alone, between flat walls, on the learned potential NEP89, and then annealed on the learned potential PET-MAD, while a restraint kept the film from polarising along the normal. This one was chosen from 8 that r²SCAN+rVV10 relaxed, by their energies, gaps, built-in fields and odd coordinations. r²SCAN+rVV10 aged it by keeping whichever of 168 local disturbances lowered it, and relaxed its atoms and its period. It is one model of many possible local structures. The disorder of so small a cell leaves a built-in field of about 0.4 V/nm in the film, in HSE06, which shifts its levels with depth.", "method": "Plane-wave PAW DFT in our DFT code, with waves that fade out about a cutoff of 510 eV and end at 561, the one k-point (¼, ¼, ¼) and 0.01 eV of Gaussian smearing. The meta-GGA r²SCAN and the screened hybrid HSE06 each relaxed all the atoms, at a fixed lattice. In this stack r²SCAN has rVV10 and HSE06 has D3(BJ), and the others have no dispersion. In the model that corrects for periodic images, the sheet has its bulk crystal's permittivities over one layer's spacing, and a further 0.6 Å of vacuum, with smoothed edges, parts it from the insulator on each side. That width was fitted to the far atoms' potentials in 58 charged states of such stacks with glasses, and in five with h-BN. The learned potential PET-MAD, which knows no charge, relaxed 48 starts of the bare defect and 98 with the passivant, and proposed their forms. Rough neutral single points, and then the relaxed states' orbitals, suggested which charges could be stable with the Fermi level between about -0.2 and 2.4 eV on HSE06's scale below. No charge past ±4 was tried, nor past ±2 in a cell that differs from the clean one only by an O atom or an added H. r²SCAN relaxed the likeliest forms, and any that were built by rule, with the charge +4, +3, +2, +1, 0, −1, −2, −3 or −4 when bare and +2, +1, 0, −1, −2, −3 or −4 with the passivant. In each charge that the bare defect or the passivated one held, it also relaxed any new form among the lowest two that another learned potential found from those forms and 32 or more distortions. For the bare and the passivated defect that search had two rounds, whose starts and forms are counted together, repeats included. The second had more and other distortions, and handed up to twice as many forms to r²SCAN. HSE06 relaxed the lowest of them, and further starts. Each charge's lowest state was then solved again with a free spin and a search for lower electronic states. A charge counts only if it stays at the defect, and its periodic images are removed by this study's own solution of Komsa and Pasquarello's model for layered dielectrics. The single points are only of the charges that HSE06 holds. So small a cell can't show a shallow level. A layer's band edges are calculated apart, in the same functional on a k-mesh, and lined up by the potential at its inner atoms. They are the bulk material's, and lack a thin layer's confinement, though a monolayer's are those of the lone sheet. A crystal's have r²SCAN's shift from spin–orbit coupling, which nothing else has, and a glass's lie in the tails of its bands. No energy has vibrations or temperature.", "known_errors": "Against 10 measured activation energies of H₂'s reaction with dangling bonds and of the H's loss, with zero-point terms, HSE06 was 0.35 eV off on average (16% of their size). That missed our marks, but beat predicting no change between like cases. The others' mean misses were: HISS 0.36 eV (17%), r²SCAN 0.39 eV (18%). At the Si and Ge of a channel, its barriers counted from H₂ in the gas were on average 0.33 eV too low (21%), and its energies to free an H atom 0.48 eV too high (18%). Some of the measured barriers count from H₂ dissolved in the oxide, which could move that first error by 0.1 eV (6%) either way. Those are all in Si, SiGe, SiC or SiO₂, and no other material's, passivant's or step's energy was checked. r²SCAN's anharmonic X–H stretches were on average 2.6% from 12 measured ones, some of them on free surfaces. That failed our check, as it did no better between like cases than predicting no change. Against 10 measured levels of dangling bonds at Si and SiC under SiO₂, HSE06 was 0.58 eV off on average (28% of the gap). That failed our check, as it did no better between like cases than predicting no change. On Si its +1/0 levels were on average 0.31 eV too low (28%), and its 0/−1 levels 0.13 eV too high (12%). On SiC those of a C adatom over a second-layer C, which may not be the measured centre, were 2.01 eV too high (62%). Against 46 measured levels of main-group defects in bulk crystals, placed in the middle of such stacks' channels, HSE06 gave a value for 43, and was 0.13 eV off on average (7% of the gap). That missed our marks, but beat predicting no change between like cases. Against 24 measured levels of transition metals placed likewise, HSE06 was 0.18 eV off on average (13% of the gap). That passed our check. Against 9 measured levels in insulators, which are less surely assigned, HSE06 gave a value for 7, and was 0.54 eV off on average (8% of the insulator's calculated gap), mostly too low. That missed our marks, but beat predicting no change between like cases. Against 36 measured valence offsets at insulators, HSE06 was 0.73 eV off on average (36% of their size), mostly too low. That missed our marks, but beat predicting no change between like cases. HSE06's isotropic hyperfine couplings were a median of 22% from 9 measured ones. That missed our marks, but beat predicting no change between like cases. This stack's HSE06 barrier for holes from MoS₂ into amorphous Al₂O₃, as a mean over its interfaces, is 2.48 eV (75%) under one laboratory's measurement, which was probably on sapphire. A 4×4 k-mesh moved r²SCAN's formation energies of seven defects by up to 0.03 eV (about 1%) in a stack on Si that is 12 Å wide, and a Si vacancy's by 0.18 eV (about 5%) in one of 11 Å. The search for forms had one round unless the method says two, and it can miss a lower one, above all in a glass. After one round, a harder search put some charge over 0.1 eV lower in r²SCAN in 18 of 70 random defects, by 0.55 eV on average (19% of those formation energies) and up to 1.3. After two, a third round did so in 8 of 50 others, by 0.47 eV on average (23% of those formation energies) and up to 1.0. A state with fewer than two unpaired electrons had our DFT code's light search for lower electronic states, and its standard one lowered none of 180 such states. In 139 defects, VASP's r²SCAN levels on the same structures differed by 0.02 eV on average (0.8% of the first layer's HSE06 gap). In 73 cases drawn at random, a wider search from another seed found a passivated form over 0.1 eV lower in r²SCAN for 21, by up to 3.44 eV (74% of its binding energy). In 69 cases, VASP's r²SCAN binding energy on the same structures differed by 0.03 eV on average (0.5%).", "notes": ["The lone interstitial: In HSE06's charge 0 it brings the new bonds Al49–O129, Al52–F211, Al58–O141, Al66–O116, Al70–O190, Al70–F211 and Al99–O135. In HSE06's charge −1 it brings the new bonds Al49–O129, Al52–F211, Al66–O116, Al70–O190, Al70–F211, Al99–O135 and Al103–O177. In HSE06's charge 0 and −1 the stack has rebonded well beyond the defect, and an atom over 5 Å away has moved by over 1 Å. Its energy and levels include that rearrangement.", "Bare: HSE06's charge −1 has opposed spins, and is a broken-symmetry state.", "With the passivant: In HSE06's charge 0, −1 and −2 the stack has rebonded well beyond the defect, and an atom over 5 Å away has moved by over 1 Å. Its energy and levels include that rearrangement.", "With the passivant: In HSE06 the far atoms' potential fits the model of charge −2 poorly, so its correction is less sure.", "With the passivant: In charge 0 it lies 0.5 Å into the monolayer MoS₂ from interface 1, monolayer MoS₂ under amorphous Al₂O₃.", "With the passivant: In charge −1 it lies 0.4 Å into the monolayer MoS₂ from interface 1, monolayer MoS₂ under amorphous Al₂O₃.", "With the passivant: In charge −2 it lies 0.4 Å into the monolayer MoS₂ from interface 1, monolayer MoS₂ under amorphous Al₂O₃."], "conventions": "Edges, levels and orbitals count from each functional's own valence edge of monolayer MoS₂, where that layer comes nearest to the bare defect, though a lone interstitial inside that layer counts from the edge at its own place. A built-in field makes that edge vary with depth, which moves any energy that changes the charge. A binding energy is what it takes to remove the passivant, and a reaction energy is negative where passivation gives energy off. An energy at an edge or at mid-gap has the Fermi level there in monolayer MoS₂, and each defect in its lowest held charge. Atoms keep their numbers in the clean stack, added ones follow those, and z runs across the layers. Each near atom is at its periodic image nearest the defect, so a bond may cross the cell's edge. An IAO charge is an atom's charge in our DFT code's intrinsic atomic orbitals.", "band_edges_eV": {"HSE06": {"monolayer MoS₂": {"valence": 0.0, "conduction": 2.12}, "amorphous Al₂O₃": {"valence": -0.53, "conduction": 4.9}}, "HISS": {"monolayer MoS₂": {"valence": 0.0, "conduction": 2.14}, "amorphous Al₂O₃": {"valence": -1.05, "conduction": 5.46}}, "TASK": {"monolayer MoS₂": {"valence": 0.0, "conduction": 1.76}, "amorphous Al₂O₃": {"valence": -0.02, "conduction": 6.09}}, "r²SCAN": {"monolayer MoS₂": {"valence": 0.0, "conduction": 1.73}, "amorphous Al₂O₃": {"valence": -0.01, "conduction": 4.28}}}, "binding_energy_eV": {"against 2 free F atoms": {"with both in charge 0": {"HSE06": 7.86, "HISS": 7.71, "r²SCAN": 8.39}, "with both in charge −1": {"HSE06": 7.93, "HISS": 7.65, "r²SCAN": 8.44}, "with both in charge −2": {"HSE06": 7.92, "HISS": 7.46, "r²SCAN": 8.5}, "at the valence edge": {"HSE06": 7.75, "HISS": 7.64, "r²SCAN": 8.39}, "at mid-gap": {"HSE06": 7.86, "HISS": 7.71, "r²SCAN": 8.39}, "at the conduction edge": {"HSE06": 7.92, "HISS": 7.48, "r²SCAN": 8.44}}, "against 2 separate atoms of interstitial F, as found at one place 1.8 Å into the amorphous Al₂O₃": {"at the valence edge, where HSE06 gives that the charge 0": {"HSE06": 2.37, "r²SCAN": 2.62}, "at mid-gap, where HSE06 gives that the charge −1": {"HSE06": 1.28, "r²SCAN": 1.25}, "at the conduction edge, where HSE06 gives that the charge −1": {"HSE06": -0.79, "r²SCAN": -0.42}}}, "reaction_energy_at_mid-gap_eV": {"exchanging atoms with F₂ molecules": {"HSE06": -6.31, "HISS": -6.42, "r²SCAN": -6.66}}, "effect on the gap of monolayer MoS₂": {"bare, it has a deep level in the gap; with the passivant, it has a deep level in the gap": ["HSE06", "HISS", "TASK", "r²SCAN"]}, "lowest_held_charges_as_the_Fermi_level_rises_through_that_gap": {"bare": {"HSE06": ["+1", "0", "−1", "−2"], "HISS": ["+1", "0", "−1", "−2"], "TASK": ["0", "−1"], "r²SCAN": ["0", "−1"]}, "passivated": {"HSE06": ["0", "−1", "−2"], "HISS": ["0", "−1"], "TASK": ["0", "−1"], "r²SCAN": ["0", "−1"]}}, "charge_transition_levels_eV": {"bare": {"+1/0": {"HSE06": 0.11, "HISS": 0.07}, "0/−1": {"HSE06": 1.4, "HISS": 1.14, "TASK": 1.44, "r²SCAN": 1.27}, "−1/−2": {"HSE06": 2.06, "HISS": 1.97, "TASK": 2.06, "r²SCAN": 1.83}}, "passivated": {"0/−1": {"HSE06": 1.33, "HISS": 1.2, "TASK": 1.41, "r²SCAN": 1.22}, "−1/−2": {"HSE06": 2.07, "HISS": 2.17, "TASK": 2.11, "r²SCAN": 1.78}}}, "agreement_of_the_functionals": {"spread_of_the_binding_energy_at_mid-gap": "0.68 eV, or 9% of HSE06's binding energy", "all_give_the_reaction_with_the_elements_one_sign": true}, "bare_at_mid-gap_in_HSE06": [{"charge": "0", "net_spin_moment_mu_B": 0, "atoms": [{"atom": "Mo38", "bonds_angstrom": {"S25": 2.354, "S27": 2.37, "S28": 2.371, "S40": 2.373, "S39": 2.382}, "iao_charge": 0.37, "iao_charge_in_the_clean_stack": 0.41}, {"atom": "Mo35", "bonds_angstrom": {"S25": 2.355, "S22": 2.374, "S37": 2.375, "S21": 2.383, "S36": 2.384}, "iao_charge": 0.38, "iao_charge_in_the_clean_stack": 0.41}, {"atom": "Mo23", "bonds_angstrom": {"S25": 2.356, "S11": 2.364, "S14": 2.381, "S13": 2.381, "S10": 2.383}, "iao_charge": 0.38, "iao_charge_in_the_clean_stack": 0.41}], "distances_across_the_defect_angstrom": {"Mo38–Mo35": 3.07, "Mo38–Mo23": 3.07, "Mo35–Mo23": 3.08}, "largest_move_of_a_host_atom_angstrom": {"within 5 Å": 0.14, "beyond": 0.1}, "localised_orbitals": [{"eV": -0.17, "spin": "both", "filling": 1.0, "share_on_the_near_atoms": 0.47, "largest_shares": {"Mo23": 0.1, "Mo35": 0.1, "Mo38": 0.1, "Mo41": 0.04}}, {"eV": 1.76, "spin": "both", "filling": 0.0, "share_on_the_near_atoms": 0.74, "largest_shares": {"Mo35": 0.23, "Mo38": 0.2, "Mo23": 0.14}}, {"eV": 1.79, "spin": "both", "filling": 0.0, "share_on_the_near_atoms": 0.76, "largest_shares": {"Mo23": 0.24, "Mo38": 0.18, "Mo35": 0.16}}], "included_correction_for_periodic_images_eV": 0.0}], "passivated_in_HSE06": [{"charge": "0", "net_spin_moment_mu_B": 0, "atoms": [{"atom": "F211", "bonds_angstrom": {"Mo23": 2.197, "Mo38": 2.198, "Mo35": 2.199}, "bond_angles_degrees": [91.7, 91.8, 91.8], "iao_charge": -0.49}, {"atom": "F212", "bonds_angstrom": {"Al52": 1.766, "Al70": 1.907}, "bond_angles_degrees": [143.1], "iao_charge": -0.51}, {"atom": "Mo38", "bonds_angstrom": {"F211": 2.198, "S40": 2.363, "S27": 2.367, "S28": 2.374, "S39": 2.383, "S25": 2.385}, "iao_charge": 0.53, "iao_charge_in_the_clean_stack": 0.41}, {"atom": "Mo35", "bonds_angstrom": {"F211": 2.199, "S22": 2.369, "S37": 2.37, "S36": 2.379, "S21": 2.385, "S25": 2.387}, "iao_charge": 0.54, "iao_charge_in_the_clean_stack": 0.41}, {"atom": "Mo23", "bonds_angstrom": {"F211": 2.197, "S11": 2.359, "S14": 2.377, "S13": 2.381, "S10": 2.384, "S25": 2.386}, "iao_charge": 0.54, "iao_charge_in_the_clean_stack": 0.41}, {"atom": "Al52", "bonds_angstrom": {"F212": 1.766, "O159": 1.789, "O127": 1.807, "O167": 1.807, "O193": 1.858}, "iao_charge": 1.34, "iao_charge_in_the_clean_stack": 1.33}, {"atom": "O163", "bonds_angstrom": {"Al97": 1.74, "Al70": 1.797}, "bond_angles_degrees": [96.2], "iao_charge": -1.01, "iao_charge_in_the_clean_stack": -0.89}, {"atom": "Al80", "bonds_angstrom": {"O125": 1.781, "O155": 1.785, "O126": 1.803, "O149": 1.826}, "bond_angles_degrees": [80.3, 100.2, 105.7, 110.1, 116.3, 144.0], "iao_charge": 1.36, "iao_charge_in_the_clean_stack": 1.3}], "distances_across_the_defect_angstrom": {"Mo38–Mo35": 3.15, "Mo38–Mo23": 3.15, "Mo35–Mo23": 3.16}, "new_bonds_angstrom": {"Mo23–F211": 2.2, "Mo35–F211": 2.2, "Mo38–F211": 2.2, "Al49–O129": 1.96, "Al52–F212": 1.77, "Al66–O116": 2.11, "Al70–O190": 2.03, "Al70–F212": 1.91, "Al99–O135": 2.0, "Al103–O177": 2.11}, "broken_bonds_angstrom": {"Al52–O163": 4.29, "Al80–O120": 2.67, "Al80–O190": 3.19, "Al103–O116": 3.04}, "largest_move_of_a_host_atom_angstrom": {"within 5 Å": 1.92, "beyond": 1.61}, "localised_orbitals": [{"eV": 1.71, "spin": "both", "filling": 0.0, "share_on_the_near_atoms": 0.48, "largest_shares": {"Mo35": 0.16, "Mo38": 0.14, "Mo23": 0.12, "Mo48": 0.04}}, {"eV": 1.83, "spin": "both", "filling": 0.0, "share_on_the_near_atoms": 0.62, "largest_shares": {"Mo23": 0.23, "Mo38": 0.15, "Mo35": 0.13, "F211": 0.04}}, {"eV": 1.9, "spin": "both", "filling": 0.0, "share_on_the_near_atoms": 0.59, "largest_shares": {"Mo38": 0.19, "Mo35": 0.14, "Mo23": 0.11, "F211": 0.09}}], "included_correction_for_periodic_images_eV": -0.09, "near_atoms_angstrom": {"F211": [-0.01, -0.76, -1.31], "S39": [1.55, 1.95, -0.97], "S27": [-1.57, 1.94, -1.03], "F212": [0.15, 1.43, 2.35], "Mo38": [0.01, 1.05, -2.55], "O167": [-1.36, -0.5, 2.45], "Al52": [-1.6, 1.29, 2.54], "Al91": [0.13, -1.27, 3.0], "S36": [3.13, -0.78, -0.97], "O202": [1.74, -0.47, 2.86], "S13": [-3.15, -0.77, -1.0], "Mo35": [1.57, -1.69, -2.53], "Mo23": [-1.58, -1.67, -2.54], "H206": [-1.93, 3.0, 0.91], "O193": [-1.7, 3.01, 1.84], "S10": [-1.58, -3.46, -0.96], "S21": [1.57, -3.48, -0.96], "O127": [-3.29, 0.91, 2.02], "Al70": [1.8, 1.38, 3.31], "O163": [2.51, 2.41, 2.02], "S25": [0.01, -0.78, -4.08], "S40": [1.56, 1.99, -4.06], "S28": [-1.56, 1.99, -4.07], "O159": [-1.8, 1.6, 4.29], "Al97": [1.97, 3.93, 2.68], "O177": [0.63, 0.97, 5.03], "S37": [3.16, -0.8, -4.05], "S14": [-3.17, -0.8, -4.08], "O190": [1.11, 3.13, 4.06], "Al103": [-0.47, 2.75, 4.78], "S11": [-1.61, -3.5, -4.04], "S22": [1.6, -3.51, -4.04], "O125": [1.6, -4.1, 4.43], "O126": [3.23, 4.67, 3.66], "Al80": [2.74, -5.31, 5.07], "O149": [4.51, -4.88, 4.98], "O155": [2.21, -5.37, 6.77]}}, {"charge": "−1", "net_spin_moment_mu_B": 1, "atoms": [{"atom": "F211", "bonds_angstrom": {"Mo23": 2.13, "Mo35": 2.135}, "bond_angles_degrees": [94.4], "iao_charge": -0.52}, {"atom": "F212", "bonds_angstrom": {"Al52": 1.767, "Al70": 1.9}, "bond_angles_degrees": [144.8], "iao_charge": -0.5}, {"atom": "Mo38", "bonds_angstrom": {"S40": 2.352, "S28": 2.358, "S25": 2.358, "S27": 2.378, "S39": 2.387}, "iao_charge": 0.46, "iao_charge_in_the_clean_stack": 0.41}, {"atom": "Mo35", "bonds_angstrom": {"F211": 2.135, "S22": 2.37, "S21": 2.38, "S36": 2.381, "S37": 2.382, "S25": 2.389}, "iao_charge": 0.55, "iao_charge_in_the_clean_stack": 0.41}, {"atom": "Mo23", "bonds_angstrom": {"F211": 2.13, "S11": 2.361, "S10": 2.38, "S13": 2.383, "S14": 2.388, "S25": 2.392}, "iao_charge": 0.55, "iao_charge_in_the_clean_stack": 0.41}, {"atom": "Al52", "bonds_angstrom": {"F212": 1.767, "O159": 1.794, "O127": 1.803, "O167": 1.805, "O193": 1.85}, "iao_charge": 1.34, "iao_charge_in_the_clean_stack": 1.33}, {"atom": "O163", "bonds_angstrom": {"Al97": 1.734, "Al70": 1.786}, "bond_angles_degrees": [97.2], "iao_charge": -1.01, "iao_charge_in_the_clean_stack": -0.89}, {"atom": "Al80", "bonds_angstrom": {"O125": 1.781, "O155": 1.786, "O126": 1.801, "O149": 1.827}, "bond_angles_degrees": [80.2, 99.8, 105.9, 110.2, 116.3, 144.2], "iao_charge": 1.36, "iao_charge_in_the_clean_stack": 1.3}], "distances_across_the_defect_angstrom": {"Mo35–Mo23": 3.13, "Mo38–Mo35": 3.24, "Mo38–Mo23": 3.26}, "new_bonds_angstrom": {"Mo23–F211": 2.13, "Mo35–F211": 2.13, "Al49–O129": 1.96, "Al52–F212": 1.77, "Al66–O116": 2.12, "Al70–O190": 2.07, "Al70–F212": 1.9, "Al99–O135": 2.0, "Al103–O177": 2.12}, "broken_bonds_angstrom": {"Al52–O163": 4.28, "Al80–O120": 2.66, "Al80–O190": 3.16, "Al103–O116": 3.04}, "largest_move_of_a_host_atom_angstrom": {"within 5 Å": 1.91, "beyond": 1.55}, "hirshfeld_spins": {"Mo38": 0.79}, "hyperfine_couplings_MHz": [{"atom": "F211", "isotope": "F-19", "isotropic": 370.8, "principal_values": [280.3, 281.7, 550.4]}, {"atom": "Mo38", "isotope": "Mo-95", "isotropic": 57.7, "principal_values": [15.9, 56.9, 100.3]}, {"atom": "Mo26", "isotope": "Mo-95", "isotropic": -6.0, "principal_values": [-9.6, -5.8, -2.6]}, {"atom": "Mo45", "isotope": "Mo-95", "isotropic": -4.8, "principal_values": [-8.5, -4.3, -1.5]}], "localised_orbitals": [{"eV": 0.65, "spin": "up", "filling": 1.0, "share_on_the_near_atoms": 0.64, "largest_shares": {"Mo38": 0.4, "F211": 0.07}}, {"eV": 2.29, "spin": "up", "filling": 0.0, "share_on_the_near_atoms": 0.37, "largest_shares": {"Mo23": 0.13, "Mo35": 0.12, "Mo6": 0.07, "Mo38": 0.06}}, {"eV": 2.44, "spin": "down", "filling": 0.0, "share_on_the_near_atoms": 0.51, "largest_shares": {"Mo38": 0.18, "Mo23": 0.1, "Mo35": 0.1, "F211": 0.06}}, {"eV": 2.45, "spin": "up", "filling": 0.0, "share_on_the_near_atoms": 0.44, "largest_shares": {"Mo38": 0.13, "Mo23": 0.11, "Mo35": 0.1, "Mo9": 0.05}}], "included_correction_for_periodic_images_eV": 0.05}, {"charge": "−2", "net_spin_moment_mu_B": 0, "atoms": [{"atom": "F211", "bonds_angstrom": {"Mo23": 2.124, "Mo35": 2.129}, "bond_angles_degrees": [92.7], "iao_charge": -0.53}, {"atom": "F212", "bonds_angstrom": {"Al52": 1.765, "Al70": 1.91}, "bond_angles_degrees": [147.5], "iao_charge": -0.5}, {"atom": "Mo38", "bonds_angstrom": {"S25": 2.329, "S28": 2.342, "S40": 2.342, "S27": 2.381, "S39": 2.39}, "iao_charge": 0.3, "iao_charge_in_the_clean_stack": 0.41}, {"atom": "Mo35", "bonds_angstrom": {"F211": 2.129, "S22": 2.374, "S21": 2.378, "S25": 2.387, "S36": 2.394, "S37": 2.4}, "iao_charge": 0.54, "iao_charge_in_the_clean_stack": 0.41}, {"atom": "Mo23", "bonds_angstrom": {"F211": 2.124, "S11": 2.368, "S10": 2.379, "S13": 2.386, "S25": 2.392, "S14": 2.403}, "iao_charge": 0.54, "iao_charge_in_the_clean_stack": 0.41}, {"atom": "Al52", "bonds_angstrom": {"F212": 1.765, "O159": 1.798, "O127": 1.799, "O167": 1.805, "O193": 1.844}, "iao_charge": 1.35, "iao_charge_in_the_clean_stack": 1.33}, {"atom": "O163", "bonds_angstrom": {"Al97": 1.719, "Al70": 1.762}, "bond_angles_degrees": [102.2], "iao_charge": -1.0, "iao_charge_in_the_clean_stack": -0.89}, {"atom": "Al80", "bonds_angstrom": {"O155": 1.794, "O125": 1.794, "O126": 1.806, "O149": 1.837}, "bond_angles_degrees": [79.4, 98.1, 104.9, 110.1, 114.4, 148.7], "iao_charge": 1.35, "iao_charge_in_the_clean_stack": 1.3}], "distances_across_the_defect_angstrom": {"Mo35–Mo23": 3.08, "Mo38–Mo35": 3.25, "Mo38–Mo23": 3.26}, "new_bonds_angstrom": {"Mo23–F211": 2.12, "Mo35–F211": 2.13, "Al49–O129": 1.95, "Al52–F212": 1.77, "Al58–O141": 2.12, "Al66–O116": 2.11, "Al70–F212": 1.91, "Al99–O135": 2.0, "Al103–O177": 2.14}, "broken_bonds_angstrom": {"Al52–O163": 4.21, "Al80–O120": 2.56, "Al80–O190": 2.94, "Al103–O116": 3.02}, "largest_move_of_a_host_atom_angstrom": {"within 5 Å": 1.82, "beyond": 1.47}, "localised_orbitals": [{"eV": 1.69, "spin": "both", "filling": 1.0, "share_on_the_near_atoms": 0.66, "largest_shares": {"Mo38": 0.44}}, {"eV": 3.07, "spin": "both", "filling": 0.0, "share_on_the_near_atoms": 0.44, "largest_shares": {"Mo35": 0.17, "Mo23": 0.13, "Mo12": 0.06, "Mo41": 0.04}}, {"eV": 3.11, "spin": "both", "filling": 0.0, "share_on_the_near_atoms": 0.36, "largest_shares": {"Mo23": 0.18, "Mo35": 0.08, "Mo41": 0.06, "Mo1": 0.05}}], "included_correction_for_periodic_images_eV": 0.24}], "higher_forms_with_the_passivant": {"charge 0": {"HSE06": [{"eV_higher": 0.15, "net_spin_moment_mu_B": 0, "new_bonds_angstrom": {"Mo23–F211": 2.18, "Mo35–F211": 2.18, "Mo38–F211": 2.2, "Al49–O129": 2.03, "Al52–F212": 1.73, "Al66–O116": 2.11, "Al99–O135": 2.02, "Al103–O177": 2.15}, "broken_bonds_angstrom": {"Al52–O163": 3.3, "Al103–O116": 2.95}}], "r²SCAN": [{"eV_higher": 0.15, "net_spin_moment_mu_B": 0, "new_bonds_angstrom": {"Mo23–F211": 2.19, "Mo35–F211": 2.18, "Mo38–F211": 2.2, "Al49–O129": 2.04, "Al52–F212": 1.74, "Al66–O116": 2.14, "Al99–O135": 2.05, "Al103–O177": 2.18}, "broken_bonds_angstrom": {"Al52–O163": 3.21, "Al103–O116": 2.94}}, {"eV_higher": 0.38, "net_spin_moment_mu_B": 0, "new_bonds_angstrom": {"Mo23–F211": 2.15, "Mo35–F211": 2.19, "Mo38–F211": 2.15, "Al91–F212": 1.7}, "broken_bonds_angstrom": {"Al91–O131": 2.6}}, {"eV_higher": 0.52, "net_spin_moment_mu_B": 0, "new_bonds_angstrom": {"Mo23–F211": 2.16, "Mo35–F211": 2.19, "Mo38–F211": 2.16, "Al49–O129": 2.06, "Al66–O116": 2.23, "Al91–F212": 1.72, "Al99–O135": 2.09, "Al103–O177": 2.11}, "broken_bonds_angstrom": {"Al52–O163": 3.05, "Al91–O131": 2.33, "Al103–O116": 2.81}}, {"eV_higher": 1.48, "net_spin_moment_mu_B": 0, "new_bonds_angstrom": {"Mo23–F211": 2.08, "Mo35–F211": 2.07, "Mo38–F212": 2.06}}, {"eV_higher": 1.52, "net_spin_moment_mu_B": 0, "new_bonds_angstrom": {"Mo23–F211": 2.07, "Mo35–F212": 2.03, "Mo38–F211": 2.07}}]}, "charge −1": {"HSE06": [{"eV_higher": 0.22, "net_spin_moment_mu_B": 1, "new_bonds_angstrom": {"Mo35–F211": 2.11, "Mo38–F211": 2.12, "Al49–O129": 2.01, "Al52–F212": 1.72, "Al58–O141": 2.12, "Al66–O116": 2.1, "Al99–O135": 2.01, "Al103–O177": 2.14}, "broken_bonds_angstrom": {"Al52–O163": 3.42, "Al80–O190": 2.3, "Al103–O116": 2.96}}], "r²SCAN": [{"eV_higher": 0.19, "net_spin_moment_mu_B": 1, "new_bonds_angstrom": {"Mo35–F211": 2.12, "Mo38–F211": 2.13, "Al49–O129": 2.02, "Al52–F212": 1.72, "Al58–O141": 2.12, "Al66–O116": 2.12, "Al99–O135": 2.03, "Al103–O177": 2.16}, "broken_bonds_angstrom": {"Al52–O163": 3.35, "Al103–O116": 2.95}}, {"eV_higher": 0.43, "net_spin_moment_mu_B": 1, "new_bonds_angstrom": {"Mo23–F211": 2.1, "Mo38–F211": 2.1, "Al91–F212": 1.68}, "broken_bonds_angstrom": {"Al91–O131": 2.7}}, {"eV_higher": 0.66, "net_spin_moment_mu_B": 1, "new_bonds_angstrom": {"Mo23–F211": 2.09, "Mo35–F211": 2.13, "Mo38–F211": 2.52, "Al49–O129": 2.05, "Al66–O116": 2.23, "Al91–F212": 1.71, "Al99–O135": 2.07, "Al103–O177": 2.11}, "broken_bonds_angstrom": {"Al52–O163": 3.03, "Al91–O131": 2.33, "Al103–O116": 2.81}}, {"eV_higher": 1.98, "net_spin_moment_mu_B": 1, "new_bonds_angstrom": {"Mo23–F212": 2.05, "Mo35–F211": 2.04, "Mo38–F212": 2.12}}, {"eV_higher": 2.02, "net_spin_moment_mu_B": 1, "new_bonds_angstrom": {"Mo23–F212": 2.05, "Mo35–F211": 2.1, "Mo38–F211": 2.05}}]}, "charge −2": {"r²SCAN": [{"eV_higher": 0.27, "net_spin_moment_mu_B": 0, "new_bonds_angstrom": {"Mo23–F211": 2.13, "Mo35–F211": 2.14, "Al49–O129": 2.01, "Al52–F212": 1.71, "Al58–O141": 2.08, "Al66–O116": 2.13, "Al99–O135": 2.02, "Al103–O177": 2.16}, "broken_bonds_angstrom": {"Al52–O163": 3.43, "Al103–O116": 2.94}}, {"eV_higher": 0.48, "net_spin_moment_mu_B": 0, "new_bonds_angstrom": {"Mo23–F211": 2.09, "Mo38–F211": 2.12, "Al49–O129": 2.15, "Al91–F212": 1.67, "Al99–O135": 2.13}, "broken_bonds_angstrom": {"Al91–O131": 2.77}}, {"eV_higher": 2.44, "net_spin_moment_mu_B": 0, "new_bonds_angstrom": {"Mo23–F211": 2.03, "Mo35–F211": 2.19, "Mo38–F212": 2.12, "Al58–O141": 2.09}}, {"eV_higher": 2.48, "net_spin_moment_mu_B": 0, "new_bonds_angstrom": {"Mo23–F212": 2.09, "Mo35–F211": 2.18, "Mo38–F211": 2.02, "Al58–O141": 2.09, "Al99–O135": 2.13}}]}}, "run_times": ["r²SCAN relaxation in our DFT code, 75 runs (209 to 211 atoms): 71 to 2,871 s each on 16 vCPUs (AMD EPYC, AMD EPYC 9755, Intel Xeon, Intel Xeon 6975P-C).", "search of the defect's forms with the learned potential PET-MAD, 6 runs (209 to 211 atoms): 142 to 417 s each on 16 vCPUs (AMD EPYC, Intel Xeon).", "r²SCAN single point with a search for lower states in our DFT code, 10 runs (209 to 211 atoms): 203 to 1,558 s each on 16 vCPUs (AMD EPYC, Intel Xeon, Intel Xeon 6975P-C).", "r²SCAN rough single points on the proposed forms in our DFT code, 14 runs (209 to 211 atoms): 54 to 154 s each on 16 vCPUs (AMD EPYC, AMD EPYC 9755, Intel Xeon, Intel Xeon 6975P-C).", "relaxations with a learned potential, and not DFT, 26 runs (209 to 211 atoms): 6 to 29 s each on one shared H100.", "HSE06 relaxation in our DFT code, 8 runs (209 to 210 atoms): 417 to 2,511 s each on 16 vCPUs (AMD EPYC, AMD EPYC 9755, Intel Xeon, Intel Xeon 6975P-C).", "HSE06 single point with a search for lower states in our DFT code (210 atoms): 40 s on one H200.", "HSE06 single point with a search for lower states in our DFT code, 7 runs (209 to 211 atoms): 1,100 to 5,719 s each on 16 vCPUs (AMD EPYC, Intel Xeon).", "HISS single point with a search for lower states in our DFT code, 7 runs (209 to 211 atoms): 59 to 186 s each on one H100.", "HISS single point with a search for lower states in our DFT code (210 atoms): 93 s on one H200.", "TASK single point with a search for lower states in our DFT code, 7 runs (209 to 211 atoms): 14 to 31 s each on one H100.", "TASK single point with a search for lower states in our DFT code (210 atoms): 315 s on 16 vCPUs (AMD EPYC).", "r²SCAN relaxation in our DFT code, 77 runs (210 to 211 atoms): 13 to 57 s each on one H100.", "r²SCAN single point with a search for lower states in our DFT code, 4 runs (211 atoms): 14 to 19 s each on one H100.", "HSE06 relaxation in our DFT code, 15 runs (211 atoms): 20 to 68 s each on one H100.", "HSE06 single point with a search for lower states in our DFT code, 3 runs (211 atoms): 36 to 75 s each on one H100."]}